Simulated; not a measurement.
{"formula": "NaCd2GaTe4", "space_group": "I-42m", "property": "orbital make-up of the electronic states", "method": {"name": "r²SCAN+rVV10, with Löwdin's projections of the states", "program": "our DFT code", "known_error": "In our tests on 61 crystals, our DFT code and VASP agreed within 0.05 eV on a centre and 1 point on a share nine times in ten, but another choice of orbitals often changes a share by 10 to 60% of itself, and typically moves a centre by 0.1 eV, or by 0.3 for an early metal's d and 0.7 for a metal's p."}, "notes": ["Our DFT code projects the states on free atoms' orbitals, made orthogonal by Löwdin's method, and our own script averages over energy, so counts and shares are approximate.", "A shell's centre is the mean energy of the middle 80% of its filled states, over all its element's atoms, and its marks are the means around their 10% and 90% points. Its count includes its share of the bonds, so a formally empty shell has one too.", "In our tests against measurement (in arXiv:1505.05245 and arXiv:2007.11150), r²SCAN put the d states of Zn and Cd 1.6 to 3.2 eV too high.", "Energies are from the valence-band top, and states are counted down to −17 eV. A shell may have gaps between its marks, so its centre is a mean and needn't be a level. Weight in a distant band can pull a mark far out, and the centre too.", "The shares of the highest filled and the lowest empty state are means over any states that are degenerate with them. Those within 0.3 eV can differ, since a flatter band nearby can outweigh that state.", "These states are calculated without spin–orbit coupling, which would split Te 5p.", "The remaining notes are on the crystal's structure and ground state.", "The gap in r²SCAN+rVV10 is typically 20 to 30% too narrow, by our tests.", "With spin–orbit coupling a gap in r²SCAN+rVV10 is usually too narrow, so it needn't be nearer the real one than the gap without."], "caution": "Some of these results are doubtful; see the notes after them.", "values": {"filled_shells": {"Cd 4d": {"electrons_per_atom": 10.0, "centre_eV": -8.27, "lower_mark_eV": -8.5, "upper_mark_eV": -8.1}, "Ga 4s": {"electrons_per_atom": 1.1, "centre_eV": -6.97, "lower_mark_eV": -11.3, "upper_mark_eV": -4.9}, "Ga 4p": {"electrons_per_atom": 1.9, "centre_eV": null, "lower_mark_eV": null, "upper_mark_eV": -1.6}, "Te 5s": {"electrons_per_atom": 1.8, "centre_eV": -10.6, "lower_mark_eV": -11.3, "upper_mark_eV": -7.3}, "Te 5p": {"electrons_per_atom": 4.8, "centre_eV": -1.8, "lower_mark_eV": -4.3, "upper_mark_eV": -0.5}}, "shares_within_0.3_eV_of_the_valence_band_top_percent": {"Te 5p": 95, "Cd 4d": 2, "the rest": 2}, "shares_within_0.3_eV_of_the_conduction_band_bottom_percent": {"Te 5s": 21, "Te 5p": 19, "Ga 4s": 8, "the rest": 51}, "shares_of_the_highest_filled_state_percent": {"Te 5p": 96, "Cd 4d": 2, "the rest": 2}, "shares_of_the_lowest_empty_state_percent": {"Te 5s": 24, "Te 5p": 12, "Ga 4s": 8, "the rest": 56}}, "structure": {"cell": {"a": 6.752, "c": 11.956}, "sites": [["Na", "2a", 0, 0, 0], ["Cd", "4d", 0, 0.5, 0.25], ["Ga", "2b", 0, 0, 0.5], ["Te", "8i", 0.2263, 0.2263, 0.3773]], "relaxed_in": "r²SCAN+rVV10", "starting_structure": "a calculated one from the Alexandria database"}, "ground_state": {"method": "r²SCAN+rVV10", "program": "our DFT code", "energy_above_hull_meV_per_atom": 27, "magnetic_order": "none"}, "notes_on_the_results": {"notes": ["Part of Ga 4p lies far down, among the s bands, which pull its lower mark down to −10.7 eV, and can pull its centre too, which comes out at −4.70 eV, so neither is given as a value.", "The rest of the states lies in shells that aren't named, such as most elements' outer s, or in no orbital, as between the atoms. At the conduction-band bottom it is so large that the named shells are a poor description. Most metals' empty p shells aren't projected on, so their neighbours' counts and shares take in part of that weight."]}, "run_times": {"this_property": ["Our DFT code, r²SCAN+rVV10 single point with density of states (8 atoms, 5×5×5 k-mesh, 10×10×10 k-mesh for the density of states): 48 s on 16 vCPUs (Intel Xeon)."]}}